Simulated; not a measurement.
{"formula": "NaPb2ICl4", "space_group": "C2/m", "property": "Bader charges", "method": {"name": "r²SCAN+rVV10, with Bader's analysis of the density", "program": "our DFT code", "known_error": "In our tests on over 100 crystals, our DFT code's and VASP's mean charges of an element differed by 0.01 e in the median, and by about 0.3 e at most, in perchlorates, where our DFT code's match a calculation with all the electrons."}, "notes": ["Sites are numbered by element in the order of the structure's list, and are given only where an element's atoms differ by 0.05 e or more.", "A Bader charge is not an oxidation state: in a salt it's usually smaller, and in an alloy it also counts how the atoms share the space.", "Our own script averages the atoms' charges, and gives any maximum of the density on a bond between two like atoms of a non-metal or metalloid to those atoms.", "The values leave out spin–orbit coupling.", "The remaining notes are on the crystal's structure and ground state.", "Without spin–orbit coupling, the gap in r²SCAN+rVV10 of a halide of Tl or Pb is typically about 10% too narrow.", "With spin–orbit coupling a gap in r²SCAN+rVV10 is usually too narrow, so it needn't be nearer the real one than the gap without."], "caution": "The crystal's structure or ground state is in some doubt; see the notes after the results.", "structure": {"cell": {"a": 13.368, "b": 4.175, "c": 8.448, "beta": 110.68}, "sites": [["Na", "2a", 0, 0, 0], ["Pb", "4i", 0.1932, 0, 0.718], ["I", "2d", 0, 0.5, 0.5], ["Cl", "4i", 0.1728, 0, 0.3222], ["Cl", "4i", 0.3671, 0, 0.0459]], "relaxed_in": "r²SCAN+rVV10", "starting_structure": "a calculated one from the Alexandria database"}, "values": {"mean_charges_e": {"Na": 0.89, "Pb": 1.28, "I": -0.54, "Cl": -0.73}, "charges_of_unlike_sites_e": {"Cl1": -0.7, "Cl2": -0.76}, "mean_basin_volumes_Å3": {"Na": 9.9, "Pb": 23.5, "I": 41.8, "Cl": 30.5}}, "ground_state": {"method": "r²SCAN+rVV10", "program": "our DFT code", "energy_above_hull_meV_per_atom": 34, "magnetic_order": "none"}, "notes_on_the_results": {"notes": ["The remaining notes are on the crystal's structure and ground state.", "The crystal's relaxation moved far from the starting structure."]}, "run_times": {"this_property": ["Our DFT code, r²SCAN+rVV10 single point with Bader charges (8 atoms, 200 k-points): 39 s on 4 vCPUs (Intel Xeon)."]}}